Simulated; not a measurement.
{"formula": "BiAlO4", "space_group": "Cmmm", "property": "a calculation that gave no result", "of": {"calculation": "the electrons' response", "settings": {"functional": "hse06"}}, "method": {"name": "the electrons' response in HSE06, for the crystal as relaxed in r²SCAN", "program": "dft"}, "caution": "The crystal's structure or ground state is in some doubt; see the notes after the results.", "structure": {"cell": {"a": 6.465, "b": 6.555, "c": 3.16}, "sites": [["Bi", "2a", 0, 0, 0], ["Al", "2c", 0.5, 0, 0.5], ["O", "4g", 0.3194, 0, 0], ["O", "4j", 0, 0.2118, 0.5]], "relaxed_in": "r²SCAN", "starting_structure": "a calculated one from the Alexandria database"}, "ground_state": {"method": "r²SCAN", "program": "dft", "energy_above_hull_meV_per_atom": 104, "magnetic_order": "none"}, "notes_on_the_results": {"notes": ["The hybrid's run starts from a semilocal one with whole bands filled, and that did not reach self-consistency, as can happen where it has no gap.", "The remaining notes are on the crystal's structure and ground state.", "In r²SCAN, a gap as narrow as this crystal's is often half the real one, or less."]}, "run_times": {"this_calculation": ["HSE06 single point (6 atoms, 128 k-points): 9 s on 16 vCPUs (Intel Xeon).", "HSE06 DFPT permittivity and Born charges with their ground state, with its SCF unconverged, 2 runs (6 atoms, 128 k-points): 6 to 7 s each on 16 vCPUs (Intel Xeon).", "Together these used 5.9 vCPU-minutes."]}}